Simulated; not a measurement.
{"property": "core-level binding energies and their shifts (XPS)", "surface": "bare β-Si₃N₄(10-10)", "species": "AlMe2Cl (chlorodimethylaluminium), after a reaction on the surface. It is split into CH3Al (bonded to the surface's N), CH3 (bonded to the surface's Si) and Cl (bonded to the surface's Si). Within the adsorbate 1 Al–C and 1 Al–Cl bonds opened. Within the slab 1 Si–N bond opened.", "structure_from": "r²SCAN+rVV10 in our DFT code relaxed it, after a search with a learned potential. That search was for the whole adsorbate and met this product on the way, so other products may lie lower, and the barrier to it wasn't calculated. In that functional it lies at -7.45 eV from the clean slab and the free adsorbate.", "series": ["Core levels of the products of the adsorption of the methylaluminium chlorides on bare β-Si₃N₄(10-10), changing the number of Cl", "Core levels of the products of the adsorption of compounds of Al on bare β-Si₃N₄(10-10), changing the ligands"], "slab": "The slab was cut from the bulk crystal, with six planes of Si. Its lowest layers are held at the bulk's places, and their cut bonds are capped with H. Its top was annealed with the learned potential PET-MAD-S 1.6, and r²SCAN+rVV10 then chose among several forms. Here its cell has 36 Si, 48 N, 18 H, Al, 2 C and Cl in all, on 1.32 nm², which makes 0.76 of the added species per nm². This is the cleaved face, on which half of the threefold Si atoms have sunk towards a fourth N. It has states in the gap.", "definition": "A binding energy is the energy that takes one electron out of that atom's core shell, with the other electrons relaxed and the nuclei held, as in the main line of an X-ray photoelectron spectrum (XPS). It counts from the clean face's vacuum level, with the substrate's own lines held where they are on the clean face, as spectra are aligned in practice. A measured spectrum counts from the sample's Fermi level, and so lies several eV lower, so it's the distances between the lines here, the substrate's included, that compare with one. A shift is this line less the other, so that a positive one is a higher binding energy. Its initial-state part is the change in the depth of the shell's Kohn–Sham level without a hole, and its final-state part is the rest, which is negative where the hole is better screened. Satellites, multiplets and vibrations are left out.", "method": "Plane-wave PAW DFT in VASP 6.6.1, in r²SCAN, HSE06 and PBEsol, all on that one structure, with a cutoff of 450 eV, real-space projectors, Gaussian smearing of 0.05 eV, the Γ point, and the Coulomb kernel cut off across the vacuum. The PAW files are Si_GW, N_GW, H, Al_GW, C and Cl_GW. Each energy is the difference of two self-consistent total energies, with and without the hole (ΔSCF). The hole is spherical and has no spin, and the rest of the core is frozen. The runs have no spin. The electron leaves the slab. Our own classical correction turns the thin slab, with a hole in every cell, into a thick solid with one hole. It treats the hole as a charge in a layered dielectric (after Komsa and Pasquarello, Phys. Rev. Lett. 110, 095505, 2013), whose permittivity is the slab's own answer to a field in r²SCAN. With a hole the bands' fillings are held, with few or no empty bands, so VASP's warnings of too few bands and of their order are expected. The energy is minimised until a step gains under 3 meV, or for at most 16 steps (twice, if those still gain over 30), in PBEsol from the ground state's orbitals, and then in each other functional from the last one's. That aims at the state which grows out of the ground state, though where the hole pulls an empty level down, electrons can drift into it. Charges are Bader's, from critic2, and count the hole's own. They're only a rough guide to a shift, since a hole makes its atom's basin swell, and the border between two atoms of one element moves easily. So a species' gain of Bader electrons overstates what the hole draws from the slab, most of all where its atom is bonded to the surface. A bond here is a distance within about 0.4 Å of the sum of two covalent radii. For H that is 0.3 Å, so a line's fragment may be named without an H that bridges to the surface.", "scale": "The calculation gives only differences, so each functional is made to match one measured line of each element, which no shift depends on: Al 2p3/2 at 72.7 eV from the Fermi level in aluminium (as given by Preobrajenski et al., 2021), with HSE06 made to match r²SCAN on AlCl3 gas instead; Cl 2p3/2 at 207.39 eV in HCl gas (as given by Beach, 1985); C 1s at 290.84 eV in CH4 gas (as given by Wang and Chong, 2025); N 1s at 405.52 eV in NH3 gas (as given by Jana and Herbert, 2023); Si 2p3/2 at 107.1 eV in SiH4 gas (our estimate from the 107.3 eV that Ozaki et al., 2016 give for Si 2p, which we take for the doublet's centre). ", "known_errors": "Our lab check was on OH, water and small molecules on oxides, half of them on TiO₂. r²SCAN missed 14 measured shifts between two lines of one element in one sample by 0.30 eV on average, or 11% of their mean size (HSE06 by 0.31 eV and PBEsol by 0.29 eV), and by 1.1 at most, and had the right sign in 14 of the 14 of 0.2 eV or more. It missed 4 distances between lines of unlike elements by 0.34 eV on average, or 0.16% (HSE06 by 0.26 eV and PBEsol by 0.53 eV), and by 0.5 at most. That met our own marks. It had no case like this one, with such a species on this sort of substrate, so these values' errors may be larger. The scale of Al is set in a metallic crystal, and carries over to other materials less well. On such scales r²SCAN's binding energies of gases were off from measurements by -0.1 to +0.1 eV for Sn, -1.2 to -0.3 eV for Ti, -1.1 to -0.3 eV for Cr, +0.3 to +0.4 eV for Fe and +0.2 to +0.9 eV for Co (at most 0.3%), and no other element was tested. A distance between such a line and another element's has that error too, and shifts between like compounds should be surer. On the molecules by which we chose the PAW files, r²SCAN's shifts differed on average from those of all-electron PySCF, whose whole core relaxes, by 0.15 eV for Al (6%; 6 molecules; 0.09 eV in the final-state part alone), 0.09 eV for Cl (3%; 7 molecules; 0.03 eV in the final-state part alone), 0.05 eV for C (1%; 10 molecules; 0.03 eV in the final-state part alone), 0.04 eV for N (1%; 8 molecules; 0.02 eV in the final-state part alone) and 0.18 eV for Si (7%; 6 molecules; 0.11 eV in the final-state part alone). In tests on a few insulators and semiconductors, a line moved by 0.03 eV on average and 0.16 at most with the holes twice as far apart, at the same coverage (21 holes, in PBEsol); by 0.03 eV on average and 0.10 at most with a thicker slab (9 holes, in PBEsol); by 0.01 eV on average and 0.08 at most with a finer k-mesh (15 holes, in PBEsol); by 0.03 eV on average and 0.13 at most with a cutoff of 600 eV and exact projectors (9 holes, in r²SCAN). Between our thin slabs of one compound, the distance of the substrate's own lines from each other varies by up to about 0.4 eV (0.7 in SrTiO₃). No shift of a surface species from a free molecule was checked against measurements, and such a one also has the error of the face's vacuum level. The lines are for this coverage, and include the field of the species in the other cells. In three PBEsol tests outside metals, a quarter of the coverage moved a line by 0.14 to 0.37 eV, or 14 to 27% of the species' change to the vacuum level. A line also depends on its structure: bonds 0.02 Å shorter moved one molecule's Hf 4f by 0.22 eV.", "not_calculated": "The lines of 1 further sort of atom in or beside the species.", "substrate": {"about": "Its own lines are of a hole on one atom near the clean slab's middle, which is only 2 Å under its outermost atoms, moved by their initial-state shifts to the mean of that element's atoms there.", "binding_energy_eV": {"Si 2p3/2": {"r²SCAN": 107.39, "HSE06": 107.44, "PBEsol": 107.27}, "N 1s": {"r²SCAN": 403.51, "HSE06": 403.59, "PBEsol": 403.66}}, "standard_deviation_of_those_atoms'_levels_in_r²SCAN_eV": {"Si": 0.34, "N": 0.62}, "electronic_permittivity_in_the_slab's_middle_in_r²SCAN": 4.0, "change_of_the_vacuum_level_from_the_clean_face's_in_r²SCAN_eV": -0.49}, "lines": [{"line": "Al 2p3/2", "atom": "Al1", "which_is": "Al in CH3Al, bonded to C, and to 3 N of the surface", "atoms_like_it_with_itself": 1, "bond_lengths_ang": {"C": [1.92], "surface N": [1.84, 1.84, 2.22]}, "height_over_the_clean_face's_outermost_heavy_atom_ang": 1.1, "binding_energy_eV": {"r²SCAN": 79.59, "HSE06": 79.56, "PBEsol": 79.48}, "shifts": [{"from": "free AlMe2Cl's Al bonded to 2 C and Cl", "eV": {"r²SCAN": -0.86, "HSE06": -0.88, "PBEsol": -0.89}, "initial-state_part_in_r²SCAN_eV": 0.6, "final-state_part_in_r²SCAN_eV": -1.46}], "in_r²SCAN": {"bader_charge_without_and_with_the_hole_e": [2.34, 2.53], "species'_gain_of_bader_electrons_with_the_hole": 0.46, "correction_for_the_hole's_images_already_included_eV": 2.13}}, {"line": "Cl 2p3/2", "atom": "Cl2", "which_is": "Cl, bonded to Si of the surface", "atoms_like_it_with_itself": 1, "bond_lengths_ang": {"surface Si": [2.06]}, "height_over_the_clean_face's_outermost_heavy_atom_ang": 2.4, "binding_energy_eV": {"r²SCAN": 205.66, "HSE06": 205.67, "PBEsol": 205.63}, "shifts": [{"from": "free AlMe2Cl's Cl bonded to Al", "eV": {"r²SCAN": 0.31, "HSE06": 0.34, "PBEsol": 0.26}, "initial-state_part_in_r²SCAN_eV": 1.56, "final-state_part_in_r²SCAN_eV": -1.25}], "in_r²SCAN": {"bader_charge_without_and_with_the_hole_e": [-0.77, 0.02], "species'_gain_of_bader_electrons_with_the_hole": 0.2, "correction_for_the_hole's_images_already_included_eV": 2.23}}, {"line": "C 1s", "atom": "C3", "which_is": "C in CH3, bonded to 3 H, and to Si of the surface", "atoms_like_it_with_itself": 1, "bond_lengths_ang": {"H": [1.09, 1.09, 1.09], "surface Si": [1.84]}, "height_over_the_clean_face's_outermost_heavy_atom_ang": 2.4, "binding_energy_eV": {"r²SCAN": 290.04, "HSE06": 290.08, "PBEsol": 290.1}, "shifts": [{"from": "free AlMe2Cl's C bonded to 3 H and Al", "eV": {"r²SCAN": 0.14, "HSE06": 0.14, "PBEsol": 0.1}, "initial-state_part_in_r²SCAN_eV": 1.14, "final-state_part_in_r²SCAN_eV": -1.0}], "in_r²SCAN": {"bader_charge_without_and_with_the_hole_e": [-0.81, -1.44], "species'_gain_of_bader_electrons_with_the_hole": 0.22, "correction_for_the_hole's_images_already_included_eV": 2.3}}, {"line": "C 1s", "atom": "C4", "which_is": "C in CH3Al, bonded to 3 H and Al", "atoms_like_it_with_itself": 1, "bond_lengths_ang": {"H": [1.09, 1.09, 1.09], "Al": [1.92]}, "height_over_the_clean_face's_outermost_heavy_atom_ang": 3.0, "binding_energy_eV": {"r²SCAN": 289.58, "HSE06": 289.62, "PBEsol": 289.67}, "shifts": [{"from": "free AlMe2Cl's C bonded to 3 H and Al", "eV": {"r²SCAN": -0.33, "HSE06": -0.32, "PBEsol": -0.33}, "initial-state_part_in_r²SCAN_eV": 0.68, "final-state_part_in_r²SCAN_eV": -1.01}], "in_r²SCAN": {"bader_charge_without_and_with_the_hole_e": [-0.81, -1.39], "species'_gain_of_bader_electrons_with_the_hole": 0.17, "correction_for_the_hole's_images_already_included_eV": 2.42}}, {"line": "N 1s", "atom": "N5", "which_is": "surface N bonded to 3 Si, and to Al of the species", "atoms_like_it_with_itself": 1, "bond_lengths_ang": {"Si": [1.79, 1.79, 1.8], "species Al": [2.22]}, "height_over_the_clean_face's_outermost_heavy_atom_ang": -0.1, "binding_energy_eV": {"r²SCAN": 404.16, "HSE06": 404.23, "PBEsol": 404.28}, "shifts": [{"from": "the substrate's own line", "eV": {"r²SCAN": 0.65, "HSE06": 0.65, "PBEsol": 0.62}, "initial-state_part_in_r²SCAN_eV": 0.7, "final-state_part_in_r²SCAN_eV": -0.05}], "in_r²SCAN": {"bader_charge_without_and_with_the_hole_e": [-2.34, -1.75], "correction_for_the_hole's_images_already_included_eV": 2.0}}, {"line": "Si 2p3/2", "atom": "Si6", "which_is": "surface Si bonded to 3 N, and to Cl of the species", "atoms_like_it_with_itself": 1, "bond_lengths_ang": {"N": [1.68, 1.74, 1.74], "species Cl": [2.06]}, "height_over_the_clean_face's_outermost_heavy_atom_ang": 0.4, "binding_energy_eV": {"r²SCAN": 108.35, "HSE06": 108.43, "PBEsol": 108.18}, "shifts": [{"from": "the substrate's own line", "eV": {"r²SCAN": 0.96, "HSE06": 0.99, "PBEsol": 0.91}, "initial-state_part_in_r²SCAN_eV": 0.86, "final-state_part_in_r²SCAN_eV": 0.1}], "in_r²SCAN": {"bader_charge_without_and_with_the_hole_e": [3.05, 2.89], "correction_for_the_hole's_images_already_included_eV": 2.04}}, {"line": "N 1s", "atom": "N7", "which_is": "surface N bonded to 2 Si, and to Al of the species", "atoms_like_it_with_itself": 2, "bond_lengths_ang": {"Si": [1.69, 1.69], "species Al": [1.84]}, "height_over_the_clean_face's_outermost_heavy_atom_ang": 0.0, "binding_energy_eV": {"r²SCAN": 402.56, "HSE06": 402.62, "PBEsol": 402.73}, "shifts": [{"from": "the substrate's own line", "eV": {"r²SCAN": -0.95, "HSE06": -0.97, "PBEsol": -0.93}, "initial-state_part_in_r²SCAN_eV": -1.05, "final-state_part_in_r²SCAN_eV": 0.1}], "in_r²SCAN": {"bader_charge_without_and_with_the_hole_e": [-2.29, -1.71], "correction_for_the_hole's_images_already_included_eV": 1.98}}, {"line": "Si 2p3/2", "atom": "Si8", "which_is": "surface Si bonded to 3 N, and to C of the species", "atoms_like_it_with_itself": 1, "bond_lengths_ang": {"N": [1.72, 1.72, 1.79], "species C": [1.84]}, "height_over_the_clean_face's_outermost_heavy_atom_ang": 0.5, "binding_energy_eV": {"r²SCAN": 107.52, "HSE06": 107.57, "PBEsol": 107.43}, "shifts": [{"from": "the substrate's own line", "eV": {"r²SCAN": 0.13, "HSE06": 0.13, "PBEsol": 0.15}, "initial-state_part_in_r²SCAN_eV": -0.05, "final-state_part_in_r²SCAN_eV": 0.18}], "in_r²SCAN": {"bader_charge_without_and_with_the_hole_e": [3.02, 2.72], "correction_for_the_hole's_images_already_included_eV": 2.06}}], "agreement_of_the_functionals": {"shifts_whose_sign_they_agree_on": 8, "shifts_whose_sign_they_disagree_on": 0, "their_mean_span": "0.04 eV, or 8% of the shifts' mean size"}, "clean_face's_top_atoms'_binding_energies_in_r²SCAN_eV": ["N bonded to 2 Si, 0.0 Å deep: 400.91", "Si bonded to 3 N, 0.1 Å deep: 108.28", "N bonded to 3 Si, 0.4 Å deep: 403.96", "Si bonded to 4 N, 0.7 Å deep: 106.92", "Si bonded to 4 N, 0.6 Å deep: 108.38", "N bonded to 4 Si, 1.9 Å deep: 404.13"], "structure": {"about": "In Å, with z along the outward normal. The atoms with lines are numbered, and the rest of the species and the slab's nearest atoms follow.", "cell_ang": [[11.558, 0.0, 0.0], [-1.572, 11.451, 0.0], [0.0, 0.0, 20.0]], "atoms": ["Al1 0.00 0.00 0.00", "Cl2 -2.73 -3.13 1.34", "C3 2.37 2.71 1.27", "C4 0.01 0.02 1.92", "N5 1.24 1.43 -1.16", "Si6 -2.66 -3.06 -0.71", "N7 0.82 -1.20 -1.13", "Si8 2.36 2.70 -0.57", "H 3.05 3.50 1.60", "H 2.71 1.76 1.68", "H 1.38 2.92 1.69", "H 1.00 -0.19 2.34", "H -0.67 -0.75 2.30", "H -0.33 0.97 2.33", "N -3.68 -4.21 -1.41", "Si -0.02 -2.23 -2.17", "Si 1.88 -0.09 -1.85", "N 1.83 4.20 -1.23", "N 3.92 2.38 -1.22", "N -3.15 -1.45 -1.16", "N -1.00 -3.32 -1.16", "Si -0.36 1.86 -1.85", "N -1.30 0.65 -1.13", "N 1.73 -0.18 -3.56", "N -1.19 -1.38 -3.13", "N 2.98 -3.06 -1.11", "N 0.96 -3.30 -3.12", "N 3.59 -0.32 -1.56", "Si -4.78 -1.10 -1.23", "Si -0.43 -4.88 -1.23", "N -0.44 1.71 -3.56", "N -0.82 3.52 -1.56", "Si -3.23 -5.86 -1.79", "Si -5.38 -3.99 -1.79", "Si 4.67 0.97 -1.66", "Si 0.32 4.75 -1.66", "Si -2.19 -0.34 -2.17", "Si 2.85 5.35 -2.10"]}, "run_times": ["the ground state of a slab in VASP, in PBEsol and then r²SCAN and then HSE06, with its answer to a field (106 atoms): 804 s on 16 vCPUs (AMD EPYC).", "a core hole of a slab in VASP, in PBEsol and then r²SCAN and then HSE06, 8 runs (106 atoms): 287 to 462 s each on 16 vCPUs (AMD EPYC, Intel Xeon)."]}